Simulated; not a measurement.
{"formula": "Ni3CoSe6", "space_group": "R3", "property": "relaxed structure and formation energy", "method": {"name": "r²SCAN", "program": "dft", "known_error": "On magnetic metals in our tests, it missed measured formation enthalpies by 0.08 eV per atom and volumes by 2% on average. Its competing phases and elements may have used any of our builds. Put on one zero, their energies agreed within 0.13 meV per atom in nine of ten, but about one magnetic run in fifty ended in another state."}, "notes": ["A learned potential took the relaxation's first steps, and DFT finished it. No distortion of lower symmetry was looked for, except any that an order of spins or orbitals brings, so the crystal may be unstable against one.", "The hull is built from a list of measured and predicted phases of these elements, in the same method. Most of those were relaxed by a learned potential and then loosely by DFT, which in a few left the potential's cell as it was.", "In our tests the cohesive energies of 22 transition metals missed by 0.4 eV per atom on average, and a compound carries its elements' errors in proportion.", "The states at the Fermi level are averaged over about 0.1 eV.", "A label such as Ni1 counts that element's sites, in the structure's order.", "The formation energy is relative to ferromagnetic fcc Ni, ferromagnetic fcc Co (lower in r²SCAN than its usual form) and trigonal Se.", "Our list of phases has no other structure of this formula, so none was compared.", "Without a U, r²SCAN can turn an insulating sulfide or selenide with moments into a metal, as r²SCAN did GaV₄S₈ in our tests, though most such metals had no gap in HSE06 either.", "r²SCAN can give a metal moments that are too large, or that the real one lacks, and can choose the wrong order."], "caution": "Some of these results are doubtful; see the notes after them.", "values": {"formation_energy_eV_per_atom": -0.297, "energy_above_hull_meV_per_atom": 64, "cohesive_energy_eV_per_atom": 3.68, "band_gap_eV": 0.0, "states_at_fermi_level_per_eV_per_atom": 0.5, "unenhanced_sommerfeld_coefficient_mJ_per_K2_per_mol_of_atoms": 1.19, "density_g_per_cm3": 6.83, "volume_Å3_per_atom": 17.24, "magnetic_order": "ferromagnetic", "kind_of_order_is_decided_in_this_method": false, "net_moment_μB_per_formula_unit": 0.9, "dimensions_of_bonding": 3, "is_polar": true, "nearest_neighbours_Å": {"Co–Se": 2.37, "Ni–Se": 2.39}, "neighbours": {"Ni1": "6 Se (3 at 2.39 and 3 at 2.44 Å) [NiSe₆ octahedron, angles 84 to 100°]", "Ni2": "6 Se (3 at 2.42 and 3 at 2.47 Å) [NiSe₆ octahedron, angles 83 to 101°]", "Ni3": "6 Se (3 at 2.39 and 3 at 2.44 Å) [NiSe₆ octahedron, angles 82 to 101°]", "Co": "6 Se (3 at 2.37 and 3 at 2.41 Å) [CoSe₆ octahedron, angles 84 to 100°]", "Se1": "3 Ni (1 at 2.39, 1 at 2.42 and 1 at 2.44 Å) and 1 Co at 2.41 Å", "Se2": "1 Co at 2.37 Å and 3 Ni (1 at 2.39, 1 at 2.44 and 1 at 2.47 Å)"}, "shortest_distances_of_other_pairs_Å": {"Ni–Ni": 3.11, "Ni–Co": 3.11}, "lowest_mixture_of_other_formulas": [{"formula": "Ni5CoSe8", "space_group": "R-3m", "share_of_atoms": 0.35, "formation_energy_eV_per_atom": -0.372, "structure_is_from": "our own calculations"}, {"formula": "Ni2CoSe4", "space_group": "Imma", "share_of_atoms": 0.35, "formation_energy_eV_per_atom": -0.376, "structure_is_by_analogy": true}, {"formula": "Ni3CoSe8", "space_group": "C2/m", "share_of_atoms": 0.3, "formation_energy_eV_per_atom": -0.33, "structure_is_from": "Alexandria"}], "energy_above_that_mixture_meV_per_atom": 64}, "structure": {"cell": {"a": 6.119, "c": 15.954}, "sites": [["Ni", "3a", 0, 0, 0], ["Ni", "3a", 0, 0, 0.1949], ["Ni", "3a", 0, 0, 0.4981], ["Co", "3a", 0, 0, 0.6933], ["Se", "9b", 0.0037, 0.698, 0.5974], ["Se", "9b", 0.0245, 0.3553, 0.7624]], "relaxed_in": "r²SCAN", "before_relaxation": {"source": "a calculated one from the Alexandria database", "space_group": "R3", "cell": {"a": 6.156, "c": 15.894}, "sites": [["Ni", "3a", 0, 0, 0], ["Ni", "3a", 0, 0, 0.197], ["Ni", "3a", 0, 0, 0.4981], ["Co", "3a", 0, 0, 0.6964], ["Se", "9b", 0.0011, 0.6971, 0.5983], ["Se", "9b", 0.0266, 0.3555, 0.7635]]}}, "notes_on_the_results": {"notes": ["Through its 6 Se, Ni1 shares a face with 1 Ni, edges with 3 Co, and corners with 9 Ni (Ni–Se–Ni 120 to 133°). Through its 6 Se, Ni2 shares a face with 1 Ni, edges with 3 Ni, and corners with 3 Ni (Ni–Se–Ni 120°) and 6 Co. Through its 6 Se, Ni3 shares a face with 1 Co, edges with 3 Ni, and corners with 6 Ni (Ni–Se–Ni 131 to 133°) and 3 Co. Through its 6 Se, Co shares a face with 1 Ni, edges with 3 Ni, and corners with 9 Ni.", "The magnetic order is undecided, since the lowest states are too close to rank with confidence."]}, "run_times": {"relaxation_and_ground_state": ["The learned potential PET-OMat, first guess at the structure, which DFT may not use (10 atoms): 11 s on 4 vCPUs (AMD EPYC).", "r²SCAN single point, 3 runs (10 atoms): from 22 s (320 k-points, light settings) to 41 s (5×5×5 k-mesh, spin-polarised, light settings) on 4 vCPUs (Intel Xeon), summing to 88 s.", "r²SCAN single point, 43 runs (spin-polarised): from 9 s (10 atoms, 6×6×6 k-mesh, light settings) to 2.8 min (20 atoms, 160 k-points, light settings) on 16 vCPUs, summing to 33 min.", "r²SCAN relaxation, 2 runs (spin-polarised): 25 s (10 atoms, 6×6×6 k-mesh, 6 steps) and 66 s (20 atoms, 108 k-points, 5 steps) on 16 vCPUs.", "r²SCAN single point with band energies (10 atoms, 8×8×8 k-mesh, bands at 246 k-points, spin-polarised): 70 s on 16 vCPUs (AMD EPYC).", "Together these used 9.7 vCPU-hours."]}}